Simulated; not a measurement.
{"formula": "FeCo3Ga2", "space_group": "P4/mmm", "property": "magnetic ground state among collinear orders", "method": {"name": "r²SCAN", "program": "dft", "known_error": "On metals of V to Ni other than oxides and halides in our tests, it told rightly whether a magnet has a net moment or is an antiferromagnet in 82 of 96, made strong magnets' net moments 14% too large on average, and gave moments to 13 of 22 that have no magnetic order. Its competing phases and elements may have used one too. Put on one zero, their energies agreed within 0.13 meV per atom in nine of ten, but about one magnetic run in fifty ended in another state."}, "notes": ["The moments are spins alone, and a site's is that within a sphere whose radius is about 0.4 of its atom's shortest bond.", "A label such as Co1 counts that element's sites, in the structure's order.", "The polarisation is averaged over about 0.1 eV.", "Moments that are too large can reverse the polarisation's sign, as they do in iron.", "r²SCAN puts the magnetic metals Cr, Fe and Co too low in energy beside many of their compounds, so one that has been made can seem unstable, most of all where that element is among its competing phases.", "In our tests r²SCAN made most magnetic metals' net moments too large, a few by over half. A weak moment can be several times too large, and even a large one may not be real."], "caution": "Some of these results are doubtful; see the notes after them.", "values": {"magnetic_order": "ferrimagnetic", "kind_of_order_is_decided_in_this_method": true, "net_moment_μB_per_formula_unit": 5.15, "magnetisation_T": 0.86, "site_moments_μB": {"Fe": 3.07, "Co1": -0.65, "Co2": 1.52}, "spin_polarisation_at_fermi_level_percent": 17, "list_of_orders": [{"order": "parallel spins on Fe and Co2 with Co1 opposed", "energy_meV_per_magnetic_atom": 0}, {"order": "spins opposed in none of the Co2–Fe pairs at 2.45 Å, none of the Co2–Co2 pairs at 2.74 Å and all at 5.76 Å", "energy_meV_per_magnetic_atom": 16.3}, {"order": "spins opposed in 1/4 of the Co2–Fe pairs at 2.45 Å, none of the Co2–Co2 pairs at 2.74 Å and none at 5.76 Å", "energy_meV_per_magnetic_atom": 143}]}, "structure": {"cell": {"a": 2.873, "c": 8.456}, "sites": [["Fe", "1a", 0, 0, 0], ["Co", "1d", 0.5, 0.5, 0.5], ["Co", "2h", 0.5, 0.5, 0.1613], ["Ga", "2g", 0, 0, 0.3319]], "relaxed_in": "r²SCAN", "starting_structure": "a calculated one from the Alexandria database"}, "ground_state": {"method": "r²SCAN", "program": "dft", "energy_above_hull_meV_per_atom": 25}, "notes_on_the_results": {"notes": ["By their coarse meshes of k-points, the list's energies can be several meV off.", "Another structure of this formula, one built by analogy with a form of TiCo₃Ga₂, in space group P-3m1, lies 18 meV per atom below the crystal.", "Spins are parallel out to 2.73 Å, and opposed in all of the Co1–Co2 pairs at 2.86 Å and in none of the Co1–Co1 pairs at 2.87 Å.", "This is the lowest state found from 15 collinear starts. The list's distances and energies, per Fe or Co atom, are from rougher runs with fewer k-points, on the structure relaxed from parallel spins. With the two compared states relaxed and with the full k-points, the best other state whose large spins aren't parallel lies 15.5 meV per Fe or Co atom higher. The list leaves out further states, from +200 up."]}}